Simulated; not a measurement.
{"property": "capture of carriers at a defect's level", "host": "silicon", "formula": "Si", "space_group": "Fd-3m", "defect": "Sn on a site of Si next to Te on a site of Si", "symbol": "Sn_Si–Te_Si", "level": "(+1/0)", "series": ["Capture at the levels of Sn_Si–Te_Si in silicon", "Capture at the (+1/0) level of Sn_Si in silicon, alone and with a neighbouring defect", "Capture at the (+1/0) level of Te_Si in silicon, alone and with a neighbouring defect"], "method": "Every value is calculated by DFT, and not measured, in our plane-wave PAW DFT code. Each is under its method's name: the screened hybrid HSE06; DD-r²SCAN, which is r²SCAN with a share of 1/ε∞ = 0.089 of unscreened exact exchange; the middle-range hybrid HISS; or plain r²SCAN, whose gap is too narrow. The cell has 216 sites, on r²SCAN's lattice, with a shifted 2×2×2 k-mesh and smooth cutoffs centred on 300 eV (HSE06, DD-r²SCAN, HISS and r²SCAN). Each charge's start came from a search of many sites, shapes and spins in r²SCAN and HSE06, on an earlier build. HSE06 relaxed those starts. To find two states that a downhill path joins, one charge's structure is then given the other charge and relaxed. Each method relaxed both states at those spins, and followed each along the line through the minima, with closed shells kept unpolarised. Lower electronic states were searched for at both minima's structures, and not at the other points. The points take a looser SCF tolerance than the default, which moved a test's energy by under 0.2 meV. Where the carrier leaves its orbital on the defect, the difference of the two curves is extended as a straight line. Levels have Kumagai and Oba's correction (Phys. Rev. B 89, 195205), and count from that method's own band edges. Cross-sections follow Alkauskas, Yan and Van de Walle (Phys. Rev. B 90, 075202), on each method's anharmonic curves. All take HSE06's electron–phonon coupling with the bands within 26 meV of the edge, uncorrected for the cell's charge, and a point charge's Sommerfeld factor at HSE06's harmonic mean mass. That analysis is by our own code. There is no spin–orbit coupling, dispersion term, vibrational entropy or narrowing of the gap by vibrations.", "lab_check": {"result": "This kind missed most of the marks that were set before it was compared with measurements. Only its levels passed. The figures are HSE06's, mostly for Si, Ge and GaN, and no gate oxide or silicon nitride was checked.", "levels": "Passed in HSE06 and DD-r²SCAN, and missed in the other two. 55 of 57 were found, and missed by 0.13 eV on average (10% of the gap), and by up to 0.67. DD-r²SCAN's missed by 0.13, HISS's by 0.18 and r²SCAN's by 0.28. Differences within a host missed by 0.14 eV, which is 90% of their mean size, though those over 0.2 eV had the right sign in 93% of pairs. The only three in oxides (Ga₂O₃ and ZnO) were all about 0.4 eV too shallow (34 to 71% of their depth). HSE06's gaps of GaN and AlN are 8% too narrow, and the other hybrids' 5 to 16% too wide. Oxides' gaps may be further off.", "relaxation_energies": "Missed. 20 were too large by 0.17 eV on average (53% of the measured mean), as an offset and not a factor, and the other hybrids' were larger still. In GaN about 0.07 eV of that comes from how the measured ones are defined. Changes within a host were good to 28%, and those over 0.1 eV had the right sign in 96% of pairs. Ten phonon energies were 37% too low, largely as they leave out the ions beyond the cell.", "light": "Missed. All 16 energies were too low, by 0.45 eV on average (17%; DD-r²SCAN's missed by 12% and HISS's by 11%) and by up to 1.3 in ZnO, though changes over 0.2 eV within a host all had the right sign. Ten widths in GaN were within 11% on average, but their order was unreliable.", "cross_sections": "Missed badly. 30 of 44 got a value. The 16 that release under three times their relaxation energy were off by a median factor of 10, and by up to 10⁵. The other 14 were off by a median factor of about 6,000, and by up to 10¹⁰ or more, nearly all too low, as were all 7 at attractive centres.", "barriers": "Missed. The cross-sections' own had a value for only 11, which missed by 0.02 eV on average, or as much as their size. Of the 16 classical barriers on the curves, 8 were under 0.1 eV, and the rest were 0.12 to 2.3 eV. So a high barrier or a small cross-section here doesn't show that the real capture is slow."}, "known_error": "A random sample, of 69 levels of 25 defects, was repeated in HSE06 in a cell about twice as large, at one k-point. In gaps over 2 eV the levels moved by 0.3% of the gap on average, the relaxation energies by 1.5% of their mean and the barriers by 5% of theirs. In narrower gaps those were 1.3%, 7% and 27%, the last mostly in a few cases. Cross-sections typically moved under twofold, but at worst by over 10⁵ (in Ge). By the later, fuller set of those repeats, about one in nine distances between the minima, and one in seven Huang–Rhys factors, moved by 10% or more. Searching 26 crossings in all coordinates changed their barriers by about 20% of their mean, and lowered 5 by over 0.1 eV. In a small cell, VASP's HSE06 repeated 172 sums of the two relaxation energies to 0.3% of their mean in the wider gaps, and to 0.5% in the narrower. In one more it ended in another electronic state, and was 55% higher. A barrier that rests on an extended curve is rough. Searching 61 defects again, with three times the random moves, found a lower state at 7 of their 183 stable charges (4%).", "definitions": "Q is the mass-weighted distance along the straight line from the higher charge's minimum (x = 0) to the lower's (x = 1). A charge's relaxation energy is its energy at the other's structure above its own minimum. Its phonon energy is from the cell's curvature along Q about that minimum, and its Huang–Rhys factor counts the phonons in its relaxation. A barrier on the curves is the least classical energy at which the two states meet, with the carrier at its band's edge. Tunnelling or a crossing off the line can make a real activation energy far lower, and a repulsive centre's field adds to it. Marcus's is (released − λ)²/4λ, for the mean relaxation energy λ, where the two are within twofold. A capture is inverted if it releases more than the final charge's relaxation energy. Light's energies are vertical ones, between the level and that band's edge. They're given where they lie in the gap and both charges keep the carrier on the defect, and don't show that it glows. A width is at half height, for a Gaussian. It takes one vibration along the line for all those in the cell, and so is narrower than they would give wherever soft and stiff ones both take part. A cross-section is for direct capture by many phonons alone, into one final structure, and is the coefficient over √(3kT/m), with the density-of-states mass. It leaves out capture through excited or hydrogen-like states, other vibrations, Auger capture and light, so a real one can be far larger. The carrier is taken to be in its band, though many oxides trap holes by themselves. A host's atom between the sites, with an empty site beside it, has sometimes just swung aside by about 1 Å, with its bonds whole. A small v is a vacancy.", "notes_with_values_in_HSE06_unless_they_name_another_method": ["Some of these results are doubtful; see the notes after them."], "band_gap_eV": {"HSE06": 1.14, "DD-r²SCAN": 1.15, "HISS": 1.42, "r²SCAN": 0.77}, "level_above_valence_band_eV": {"HSE06": 1.03, "DD-r²SCAN": 0.99, "HISS": 1.32, "r²SCAN": 0.69}, "distance_between_the_minima_u½Å": {"HSE06": 0.4, "DD-r²SCAN": 0.34, "HISS": 0.31, "r²SCAN": 0.33}, "longest_move_of_an_atom_Å": {"HSE06": 0.03, "DD-r²SCAN": 0.03, "HISS": 0.02, "r²SCAN": 0.02}, "states": [{"charge": 1, "net_spin_μB": 1, "structure_in_HSE06": "One Sn lies on a 4-fold site of Si, with 3 Si at 2.52 Å and 1 Te at 2.83 Å. One Te lies on a 4-fold site of Si, with 3 Si at 2.63 Å and 1 Sn at 2.83 Å. Those two atoms are 2.83 Å apart.", "relaxation_energy_eV": {"HSE06": 0.01, "DD-r²SCAN": 0.01, "HISS": 0.01, "r²SCAN": 0.01}, "phonon_energy_meV": {"HSE06": 28, "DD-r²SCAN": 32, "HISS": 33, "r²SCAN": 29}, "Huang_Rhys_factor": {"HSE06": 0.53, "DD-r²SCAN": 0.45, "HISS": 0.39, "r²SCAN": 0.37}}, {"charge": 0, "net_spin_μB": 0, "structure_in_HSE06": "One Sn lies on a 4-fold site of Si, with 3 Si at 2.51 Å and 1 Te at 2.84 Å. One Te lies on a 4-fold site of Si, with 3 Si at 2.65 to 2.66 Å and 1 Sn at 2.84 Å. Those two atoms are 2.84 Å apart.", "relaxation_energy_eV": {"HSE06": 0.01, "DD-r²SCAN": 0.01, "HISS": 0.01, "r²SCAN": 0.01}, "phonon_energy_meV": {"HSE06": 26, "DD-r²SCAN": 31, "HISS": 32, "r²SCAN": 28}, "Huang_Rhys_factor": {"HSE06": 0.49, "DD-r²SCAN": 0.44, "HISS": 0.37, "r²SCAN": 0.36}}], "electron_capture": {"reaction": "Sn_Si–Te_Si(+1) + e⁻ → Sn_Si–Te_Si(0)", "centre": "attractive", "energy_released_eV": {"HSE06": 0.11, "DD-r²SCAN": 0.15, "HISS": 0.1, "r²SCAN": 0.09}, "barrier_rests_on_an_extended_curve_in": "DD-r²SCAN", "barrier_on_the_curves_eV": {"HSE06": 0.35, "DD-r²SCAN": "0.4 to 0.7, by where the extension begins", "HISS": 0.31, "r²SCAN": 0.23}, "Marcus's_barrier_eV": {"HSE06": 0.17, "DD-r²SCAN": 0.35, "HISS": 0.16, "r²SCAN": 0.14}, "emitted_light_eV": {"HSE06": 0.1, "DD-r²SCAN": 0.14, "HISS": 0.09, "r²SCAN": 0.08}, "its_width_at_0_K_eV": {"HSE06": 0.04, "DD-r²SCAN": 0.05, "HISS": 0.04, "r²SCAN": 0.04}, "absorbed_light_that_frees_the_carrier_eV": {"HSE06": 0.13, "DD-r²SCAN": 0.17, "HISS": 0.12, "r²SCAN": 0.1}, "doubts_on_the_cross_section": "In HSE06 the capture releases over three times its relaxation energy, where one vibration gives far too little, and other routes usually take over. An attractive centre often captures much faster through its hydrogen-like states.", "direct_multiphonon_cross_section_at_300_K_cm²": {"HSE06": 3.9e-15, "HISS": 5e-15, "r²SCAN": 8.4e-15}, "its_range_among_the_hybrids_in_decades": 0.1, "in_HSE06": {"coupling_eV_per_u½Å": 0.031, "coupling_taken_at": "Sn_Si–Te_Si(+1)", "Sommerfeld_factor_at_300_K": 7.4, "coefficient_at_300_K_cm³_per_s": 8e-08, "cross_section_cm²": {"150 K": 3.7e-15, "450 K": 4.6e-15}, "its_activation_energy_near_300_K_eV": 0.01}}, "hole_capture": {"reaction": "Sn_Si–Te_Si(0) + h⁺ → Sn_Si–Te_Si(+1)", "centre": "neutral", "energy_released_eV": {"HSE06": 1.03, "DD-r²SCAN": 0.99, "HISS": 1.32, "r²SCAN": 0.69}, "barrier_on_the_curves_eV": {"HSE06": "over 2.5", "DD-r²SCAN": "over 2.5", "HISS": "over 2.5", "r²SCAN": "over 2.5"}, "Marcus's_barrier_eV": {"HSE06": "over 2.5", "DD-r²SCAN": "over 2.5", "HISS": "over 2.5", "r²SCAN": "over 2.5"}, "emitted_light_eV": {"HSE06": 1.01, "DD-r²SCAN": 0.98, "HISS": 1.3, "r²SCAN": 0.68}, "its_width_at_0_K_eV": {"HSE06": 0.05, "DD-r²SCAN": 0.05, "HISS": 0.05, "r²SCAN": 0.04}, "absorbed_light_that_frees_the_carrier_eV": {"HSE06": 1.04, "DD-r²SCAN": 1.01, "HISS": 1.33, "r²SCAN": 0.7}, "doubts_on_the_cross_section": "In HSE06 the capture releases over three times its relaxation energy, where one vibration gives far too little, and other routes usually take over.", "direct_multiphonon_cross_section_at_300_K_cm²": {"HSE06": "under 1e-24", "DD-r²SCAN": "under 1e-24", "HISS": "under 1e-24", "r²SCAN": "under 1e-24"}, "in_HSE06": {"coupling_eV_per_u½Å": 0.002, "coupling_taken_at": "Sn_Si–Te_Si(+1)", "Sommerfeld_factor_at_300_K": 1.0}}, "agreement_between_methods": {"the_level_lies": {"in the gap's upper half": "HSE06, DD-r²SCAN, HISS and r²SCAN"}, "the_lower_barrier_on_the_curves_is": {"the electron's": "HSE06, HISS and r²SCAN"}, "the_electron's_capture_is": {"inverted": "HSE06, DD-r²SCAN, HISS and r²SCAN"}, "the_hole's_capture_is": {"inverted": "HSE06, DD-r²SCAN, HISS and r²SCAN"}, "range_of_λ_among_the_hybrids_as_percent_of_its_mean": 10}, "atoms_in_HSE06": {"orbital_that_takes_the_carrier": "By Löwdin's projections at x = 0.5 and one k-point, which can make like atoms differ, it has 9% on Si5 (mostly p), 9% on Si4 (mostly p), 7% on Si6 (mostly p) and 6% on Te1 (mostly s), and 27% on the half of the atoms that is furthest from the defect.", "bonds_and_near_distances_that_change_most_Å_from_+1_to_0": ["Si4–Te1 2.631 → 2.654", "Si5–Te1 2.632 → 2.655", "Si6–Te1 2.632 → 2.655", "Si5–Si8 2.335 → 2.326", "Si4–Si9 2.335 → 2.326", "Si4–Si7 2.335 → 2.326"], "columns": "atom | place at x = 0, in Å from the defect's middle | move to x = 1, in Å | moments at x = 0 and 1, in μB", "nearest_atoms": ["Sn1 | -0.82 0.82 0.82 | 0.01 -0.01 -0.01 | 0.03 0.00", "Te1 | 0.82 -0.82 -0.82 | 0.01 -0.01 -0.01 | 0.04 0.00", "Si1 | -2.14 -0.86 2.14 | 0.01 0.00 -0.01 | 0.01 0.00", "Si2 | -2.14 2.14 -0.86 | 0.00 0.00 0.00 | 0.01 0.00", "Si3 | 0.86 2.14 2.14 | 0.00 -0.01 -0.01 | 0.01 0.00", "Si4 | -0.83 -2.26 -2.26 | -0.02 -0.01 -0.01 | 0.08 0.00", "Si5 | 2.26 0.84 -2.27 | 0.01 0.02 -0.01 | 0.08 0.00", "Si6 | 2.27 -2.27 0.84 | 0.01 -0.01 0.02 | 0.08 0.00", "Si7 | -2.05 -3.48 -0.69 | 0.00 0.00 0.00 | 0.01 0.00", "Si8 | 0.69 2.05 -3.49 | 0.00 0.00 0.00 | 0.01 0.00", "Si9 | -2.05 -0.69 -3.48 | 0.00 0.00 0.00 | 0.01 0.00"]}, "curves_in_HSE06": {"columns": "x | Q in u½Å | the cell's energy in eV above its own minimum, of Sn_Si–Te_Si(+1) | of Sn_Si–Te_Si(0). Brackets mark a point that the curve leaves out, as one charge's electrons are changing their state there or before it, and a dash one that wasn't obtained.", "points": ["-12.66 | -5.04 | 2.624 | –", "-9.51 | -3.79 | 1.420 | (1.567)", "-6.34 | -2.53 | 0.610 | 0.739", "-3.10 | -1.23 | 0.142 | 0.224", "0.00 | 0.00 | 0.000 | 0.013", "0.50 | 0.20 | 0.004 | 0.003", "1.00 | 0.40 | 0.015 | 0.000", "4.26 | 1.69 | 0.259 | 0.137", "7.85 | 3.13 | 0.854 | 0.591", "11.64 | 4.64 | 1.810 | 1.385", "15.80 | 6.29 | 3.182 | 2.578"]}, "host_crystal": {"primitive_cell_Å": ["0.0000 2.7221 -2.7221", "-2.7221 -2.7221 0.0000", "0.0000 2.7221 2.7221"], "supercell_matrix": [[-3, -6, -3], [-3, 0, 3], [-3, 0, -3]], "nearest_image_Å": 16.3, "means_over_directions_in_HSE06": {"optical_permittivity": 11.22, "static_permittivity": 11.2}, "masses_of_one_band_and_valley_in_HSE06": {"electron": {"density_of_states": 0.32, "harmonic_mean": 0.26}, "hole": {"density_of_states": 0.57, "harmonic_mean": 0.22}}}, "notes_on_the_results": {"notes_with_values_in_HSE06_unless_they_name_another_method": ["In HSE06, DD-r²SCAN, HISS and r²SCAN the carrier's orbital reaches across much of the cell, so its values may depend on the cell's size."]}, "run_times": ["HSE06 relaxation and search for lower electronic states in our DFT code, 3 runs (216 atoms): 32 to 37 s each on one H100.", "HSE06 in our DFT code: both charges' relaxations, the points of both curves, and the searches for lower electronic states (216 atoms): 250 s on one H100.", "HSE06 relaxation of the perfect supercell, and band edges in the primitive cell, in our DFT code (216 atoms): 23 s on one H200.", "HSE06 electron–phonon couplings with the band edges in our DFT code (216 atoms): 241 s on one H100.", "DD-r²SCAN in our DFT code: both charges' relaxations, the points of both curves, and the searches for lower electronic states (216 atoms): 334 s on one H100.", "DD-r²SCAN relaxation of the perfect supercell, and band edges in the primitive cell, in our DFT code (216 atoms): 19 s on one H200.", "HISS in our DFT code: both charges' relaxations, the points of both curves, and the searches for lower electronic states (216 atoms): 288 s on one H100.", "HISS relaxation of the perfect supercell, and band edges in the primitive cell, in our DFT code (216 atoms): 29 s on one H100.", "r²SCAN in our DFT code: both charges' relaxations, the points of both curves, and the searches for lower electronic states (216 atoms): 2,027 s on 32 vCPUs (AMD EPYC 9755).", "r²SCAN relaxation of the perfect supercell, and band edges in the primitive cell, in our DFT code (216 atoms): 36 s on 32 vCPUs (AMD EPYC)."]}